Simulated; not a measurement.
{"formula": "Ni9AlSb2", "space_group": "P4/mmm", "property": "Mössbauer parameters", "of": {"nucleus": "121Sb"}, "method": {"name": "r²SCAN", "program": "dft", "known_error": "In our tests its isomer shifts missed 16 measured ones by 0.5 mm/s on average, and its quadrupole couplings missed 83 measured ones of various elements, three of them Sb's, by 10% in the median."}, "notes": ["The parameters are for atoms at rest. Velocities are for the γ ray of 37.13 keV. The coupling is eQVzz, for the ground level's tabulated quadrupole moment Q of −543 mb (Stone, IAEA, INDC(NDS)-0833, 2021).", "The isomer shift is against InSb, from the density at the nucleus by a straight line that is fitted to the measured shifts of 16 sites. In our tests that line put InSb itself at +0.47 mm/s, and not at zero. How well it ranks similar crystals hasn't been tested.", "Spin–orbit coupling is left out, which can move the gradients at and beside Sb. In our tests it moved some heavy elements' by next to nothing, and Bi's in Bi₂Se₃ by over half."], "structure": {"cell": {"a": 3.646, "c": 10.841}, "sites": [["Ni", "1a", 0, 0, 0], ["Ni", "2e", 0, 0.5, 0.5], ["Ni", "2g", 0, 0, 0.3321], ["Ni", "4i", 0, 0.5, 0.1574], ["Al", "1c", 0.5, 0.5, 0], ["Sb", "2h", 0.5, 0.5, 0.3256]], "relaxed_in": "r²SCAN", "starting_structure": "a calculated one from the Alexandria database"}, "values": {"sites": {"Sb": {"isomer_shift_mm_per_s": 2.89, "quadrupole_coupling_mm_per_s": -1.05, "Vzz_1e21_V_per_m2": 2.4, "asymmetry": 0, "Vzz_axis": "along c"}}}, "ground_state": {"method": "r²SCAN", "program": "dft", "energy_above_hull_meV_per_atom": 17, "magnetic_order": "none"}, "notes_on_the_results": {"notes": ["By Löwdin's projections, Sb's valence shell holds 1.61 s and 3.56 p electrons, of which the p orbital along the axis of Vzz holds 1.17 electrons, and the two across it 1.19 each on average. These counts move charge from anions to cations, so they compare only between sites with like neighbours, and to about 0.03 electron. In our tests an imbalance of under 0.2 electron followed the gradient poorly. In a few test crystals an s electron was worth about −19 mm/s of shift, and a p electron +1."]}, "run_times": {"this_property": ["r²SCAN single point with electric field gradients (12 atoms, 1,296 k-points): 17 s on 16 vCPUs (AMD EPYC).", "r²SCAN single point with electric field gradients (12 atoms, 588 k-points): 38 s on 4 vCPUs (AMD EPYC).", "r²SCAN single point (12 atoms, 588 k-points): 52 s on 4 vCPUs (AMD EPYC).", "Together these used 11 vCPU-minutes."]}}